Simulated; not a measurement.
{"formula": "Ag2Mn2GeS6", "space_group": "C2/m", "property": "Bader charges", "method": {"name": "r²SCAN, with Bader's analysis of the density", "program": "our DFT code", "known_error": "In our tests on over 100 crystals, our DFT code's and VASP's mean charges of an element differed by 0.01 e in the median, and by about 0.3 e at most, in perchlorates, where our DFT code's match a calculation with all the electrons."}, "notes": ["A Bader charge is not an oxidation state: in a salt it's usually smaller, and in an alloy it also counts how the atoms share the space.", "Our own script averages the atoms' charges, and gives any maximum of the density on a bond between two like atoms of a non-metal or metalloid to those atoms.", "The remaining notes are on the crystal's structure and ground state.", "r²SCAN can choose the wrong magnetic order, or give one to a crystal that really has none."], "caution": "The crystal's structure or ground state is in some doubt; see the notes after the results.", "values": {"mean_charges_e": {"Ag": 0.49, "Mn": 1.33, "Ge": 1.42, "S": -0.84}, "mean_basin_volumes_Å3": {"Ag": 20.1, "Mn": 10.3, "Ge": 10.7, "S": 23.6}}, "structure": {"cell": {"a": 6.373, "b": 10.261, "c": 6.699, "beta": 101.33}, "sites": [["Ag", "4g", 0, 0.1573, 0], ["Mn", "4h", 0, 0.3362, 0.5], ["Ge", "2c", 0, 0, 0.5], ["S", "4i", 0.7068, 0, 0.6958], ["S", "8j", -0.184, 0.1676, 0.2897]], "relaxed_in": "r²SCAN", "starting_structure": "a calculated one from the Alexandria database"}, "ground_state": {"method": "r²SCAN", "program": "our DFT code", "energy_above_hull_meV_per_atom": 61, "magnetic_order": "antiferromagnetic"}, "notes_on_the_results": {"notes": ["The remaining notes are on the crystal's structure and ground state.", "The crystal's relaxation moved far from the starting structure.", "Without a U, the gap in r²SCAN of a compound with moments on an open d shell can be several times too narrow."]}, "run_times": {"this_property": ["Our DFT code, r²SCAN single point with Bader charges (22 atoms, 224 k-points, spin-polarised): 3.0 min on 16 vCPUs (AMD EPYC)."]}}